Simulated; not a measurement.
{"formula": "Sc2CoNiAl", "space_group": "Imm2", "property": "orbital make-up of the electronic states", "method": {"name": "r²SCAN, with Löwdin's projections of the states", "program": "our DFT code", "known_error": "In our tests on 61 crystals, our DFT code and VASP agreed within 0.05 eV on a centre and 1 point on a share nine times in ten, but another choice of orbitals often changes a share by 10 to 60% of itself, and typically moves a centre by 0.1 eV, or by 0.3 for an early metal's d and 0.7 for a metal's p."}, "notes": ["Our DFT code projects the states on free atoms' orbitals, made orthogonal by Löwdin's method, and our own script averages over energy, so counts and shares are approximate.", "A shell's centre is the mean energy of the middle 80% of its filled states, over all its element's atoms, and its marks are the means around their 10% and 90% points. Its count includes its share of the bonds, so a formally empty shell has one too.", "Energies are from the Fermi level, and states are counted down to −12 eV, or −17 for Sc 3d and Al 3p. A shell may have gaps between its marks, so its centre is a mean and needn't be a level. Weight in a distant band can pull a mark far out, and the centre too.", "Densities of states are of both spins, and are converged to about 5%, except beside narrow peaks and in dips. Those at the Fermi level are averaged over about 0.1 eV, so beside a steep edge they take in its tail.", "The rest of the states lies in shells that aren't named, such as most elements' outer s, or in no orbital, as between the atoms. Most metals' empty p shells aren't projected on, so their neighbours' counts and shares take in part of that weight.", "The d shell of Sc is wide enough to take in part of the neighbours' states, so its weight in the filled states and at the Fermi level can be too high.", "The remaining notes are on the crystal's structure and ground state.", "r²SCAN puts the magnetic metals Cr, Fe and Co too low in energy beside many of their compounds, so one that has been made can seem unstable, most of all where that element is among its competing phases."], "structure": {"cell": {"a": 4.01, "b": 7.58, "c": 5.202}, "sites": [["Sc", "4d", 0, 0.2966, 0], ["Co", "2a", 0, 0, 0.2767], ["Ni", "2a", 0, 0, 0.7339], ["Al", "2b", 0, 0.5, 0.5076]], "relaxed_in": "r²SCAN", "starting_structure": "a calculated one from the Open Quantum Materials Database"}, "values": {"filled_shells": {"Sc 3d": {"electrons_per_atom": 1.9, "centre_eV": -2.0, "lower_mark_eV": -4.2, "upper_mark_eV": -0.3}, "Co 3d": {"electrons_per_atom": 8.0, "centre_eV": -1.55, "lower_mark_eV": -2.8, "upper_mark_eV": -0.7}, "Ni 3d": {"electrons_per_atom": 8.9, "centre_eV": -2.25, "lower_mark_eV": -3.1, "upper_mark_eV": -1.1}, "Al 3p": {"electrons_per_atom": 2.6, "centre_eV": -2.85, "lower_mark_eV": -4.9, "upper_mark_eV": -0.6}}, "states_at_the_fermi_level_per_eV_per_atom": 0.68, "mean_states_per_eV_per_atom_in_ranges_from_the_fermi_level": {"−1.5 to 0 eV": 1.1, "−0.3 to 0 eV": 0.7, "0 to 0.3 eV": 0.59, "0 to 1.5 eV": 0.86}, "shares_at_the_fermi_level_percent": {"Sc 3d": 38, "Co 3d": 21, "Al 3p": 16, "Ni 3d": 10, "the rest": 15}, "states_at_the_fermi_level_per_eV_per_atom_of_its_element": {"Sc 3d": 0.65, "Co 3d": 0.71, "Ni 3d": 0.36, "Al 3p": 0.54}}, "ground_state": {"method": "r²SCAN", "program": "our DFT code", "energy_above_hull_meV_per_atom": 32, "magnetic_order": "none"}, "notes_on_the_results": {"notes": ["Within 1.5 eV of the Fermi level the density of states, per eV and atom and averaged over about 0.1 eV, is highest (2.40) at −1.45 eV. Within 1.5 eV of the Fermi level it is lowest (0.58) at +0.20 eV."]}, "run_times": {"this_property": ["Our DFT code, r²SCAN single point with density of states (5 atoms, 11×11×11 k-mesh, 21×21×21 k-mesh for the density of states): 40 s on 16 vCPUs (AMD EPYC)."]}}